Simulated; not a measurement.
{"title": "Selective deposition: Ru(tmm)(CO)₃ [tricarbonyl(trimethylenemethane)ruthenium] on a layer of the inhibitor hexyne [3-hexyne] on bare C54-TiSi₂(001)", "layer": {"each_molecule_binds_by": "hexyne → C₆H₉* + H*", "molecules_in_the_full_cell": 4, "molecules_per_nm2": 2.6, "note": "The layer is taken as given here, whether or not it would form and last at a process's temperature."}, "notation": "A star marks what is bound to the surface, and an inhibitor's group is written as its formula in square brackets.", "series": [{"series": "Selective deposition: Ru(tmm)(CO)₃ [tricarbonyl(trimethylenemethane)ruthenium] on a layer of hexyne [3-hexyne] on each surface", "what_changes": "the surface"}, {"series": "Selective deposition: each precursor on a layer of hexyne [3-hexyne] on bare C54-TiSi₂(001)", "what_changes": "the precursor"}, {"series": "Selective deposition: Ru(tmm)(CO)₃ [tricarbonyl(trimethylenemethane)ruthenium] on a layer of each inhibitor on bare C54-TiSi₂(001)", "what_changes": "the inhibitor"}], "method": {"slab": "The slab was cut from the bulk crystal, with 4 atomic layers. The lowest 2 are held at the bulk's places. Learned potentials proposed the layer's packing. For this record DFT relaxed all but the 48 held atoms of the slab's 160 (Ti₃₂Si₆₄C₂₄H₄₀), in a periodic cell of 12.55 by 12.62 Å at 98° (1.57 nm²) that is 27.5 Å high. Those atoms and that height are the full layer's.", "dft": "Plane-wave PAW DFT, with a cutoff of 540 eV (around which the plane waves fade out), a 2×2 mesh of k-points shifted from Γ by 0.5 and 0.5 of a step, Gaussian smearing of 0.2 eV and a dipole correction. Each gas is one molecule in a box, at the same cutoff. Structures were converged on r²SCAN+rVV10's own forces, to 0.05 eV/Å, or at worst 0.1, unless a doubt says otherwise, by our optimiser, in which a learned potential only chooses the next point. Each energy is then a single point with a search for lower electronic states, magnetic ones included. The values in optB88-vdW and rev-vdW-DF2 are such single points on r²SCAN+rVV10's structures, and not those methods' own minima or saddles.", "search": "The structures were proposed by the potential PET-MAD (PET-MAD-S 1.6, learned from r²SCAN without spin), with D3(BJ) added. For binding, the whole precursor was dropped on the layer from up to 32 starts, and the lowest were briefly annealed with the layer. A reaction's own start counts as bound too, unless the potential's way in to it has a hump that would hinder it. A lower start behind such a hump is noted, or listed as a reaction if it binds by over 1.8 eV. Each search's energies count from the lowest, in DFT, of a few forms of the layer alone, among them any lower one that it had itself made. These reactions were searched, unless a note says otherwise: the sort that is fastest on the clean face and up to two others, at the roomiest places that the layer leaves, and the likeliest of a few sorts of attack on the inhibitor. For each, the precursor was lowered into the layer from up to 32 starts, held with its bonds half made, and annealed. The lowest structures were climbed to saddles, or scanned along those bonds. Where the top was low, the precursor was also drawn back out by stages, to look for a higher point on its way in. DFT then converged the best path's top and its products, but didn't follow the path between them. A saddle has a negative curvature in DFT along the reacting bonds, and may have soft unstable motions besides. Where none was reached, the top is a structure that springs held, without the springs' energy, which can lie above or below the true saddle. Where the way in has a top too, the values are for the one whose free energy at 500 K is estimated to be higher, and each rate takes whichever is higher by its own method and temperature. A second learned potential also annealed some of the best structures, and its structure is used where DFT found that clearly lower. A lower pose or path, or another reaction altogether, may exist.", "warnings": "The optimiser's points go through the program's interface for dynamics, which can warn of a trajectory's energy whenever the search jumps to an unrelated structure. A real change of electronic state at a given structure shows against its single point, and is then listed as a doubt.", "states": "All of these are r²SCAN+rVV10's, unless a key names another method. An atom's number is its place in the cell, and a bonded neighbour is any atom within about 1.3 times the sum of the covalent radii, which at a saddle can be a mere contact. Energies count from the surface before the step, with any arriving gas far away. The dipole is the whole cell's, and is positive where its positive end is on top. The room above a site is the mean distance to the inhibitors' nearest heavy atom from points 1.5, 3 and 4.5 Å above it, each counted up to 6 Å. Positions are those of the precursor and the atoms that hold it, with the vacuum along +z.", "rates": "Rates are by transition-state theory, from each named method's energies on r²SCAN+rVV10's structures, with a value for each temperature. The spread is the range of the methods' logarithms. rev-vdW-DF2 and optB88-vdW are close kin, so their agreement shows little. Gases are ideal, with their translation, rigid rotation, symmetry number and spin. Estimated vibrations come from a rule of ours, which turns a gas's rigid motions into soft vibrations and is fitted to calculated ones, so their prefactors are only typical ones. On 919 calculated states, most of them outside that fit, it misses the free energy's thermal part by 12% on average (about 13-fold in a rate at 280 °C), and by far more with bulky ligands, so it's shifted to match a like calculated state where there is one. For a bulky precursor that is bonded or reacting on an insulator's layer, that shift instead comes from fits of ours to how tightly its structure is held, made on about 4,000 calculated states. With each face left out in turn, they miss those states' thermal part by 5% on average (about threefold in a rate at 250 °C). They're less sure in the most crowded states, and at a top that is no saddle. On a conductor's layer the same fits are used, and are less sure, since they were made on insulators. They're corrected there by half of their mean miss on the clean face, for that precursor or else for others. Every site is taken to cover 0.2 nm², to match the calculated one, to ignore its neighbours and to trap each molecule that strikes it while it's empty. Desorption follows from that by detailed balance. “At once” marks a constant over kT/h, about 10¹³ s⁻¹, where this theory fails and no spread is given. A reaction's rate is how fast an unreacted site is converted for good, if that were its only reaction. A product can fall back until its by-product leaves, or until a further step uses it up, which is assumed to take a second. Only the time that a site spends unreacted is counted, so a rate can exceed that step's. The rate includes the wait for a molecule, so it can't exceed the collisions, and methods that all reach that limit may still differ on the barrier. Tunnelling, other conformers and a weakly bound molecule's free gliding are left out, so the spread isn't the whole error. These are single steps on an ideal face, and not rates of growth."}, "known_errors": ["This method's transition states missed our check against measurements: r²SCAN+rVV10 put 18 of 19, mostly of small molecules on silicon and metals, lower against the gas than experiments do, and was off by 0.38 eV on average (76% of their mean size, or 3.7 decades in a rate at 250 °C), and rev-vdW-DF2 by 0.30 eV (59%). A second check judged r²SCAN+rVV10's mean errors by pass marks that we fixed beforehand. Its measurements are mostly of small molecules, and its desorptions mostly of weakly bound ones, near 200 K. The 55 free-energy barriers to desorption from metals were 22% off, mostly too high, which passes, but is no better than guessing one value for all (rev-vdW-DF2 was 30% off, mostly too low, and misses). Without Au and Ag r²SCAN+rVV10's error is 32%, which would miss. The 31 on bare oxides and graphite were 18% off, which passes (rev-vdW-DF2 was 29% off, and misses). The 20 prefactors of desorption were 1.5 decades off, mostly too high, which only just passes, but is no better than guessing one value for all. The 16 free-energy barriers to a first reaction on metals were 26% off, mostly too low, which misses (rev-vdW-DF2 was 26% off, mostly too low, and misses). The 14 free-energy barriers to a layer's decomposition on metals were 51% off, mostly too high, which misses, and is no better than guessing one value for all (rev-vdW-DF2 was 50% off, and misses). The worst was four times too high, in a perfect layer that left its fragments no free site, and 3 more layers gave no value. The 10 chances that a precursor reacts at a collision were 4.2 decades off, too high in 8, which misses, and is no better than guessing one value for all (rev-vdW-DF2 was 4.0 decades off, too high in 8, and misses). About half of those references are our estimates from the dose that saturates a face, whereas the calculation is for its best site. The 12 chances that H₂ or CH₄ reacts at a collision with a metal were 1.6 decades off, too high in 12, which passes (rev-vdW-DF2 was 1.0 decades off, too high in 10, and passes). The 43 full layers' densities were 27% off, which misses. On metals the outcome was right for 42 of 43 molecules that react on heating, and 18 of 27 that leave whole, which misses. Another 5 of its slowest cases hadn't ended. No rate was checked for a precursor of Mo, Ru or Hf, on a native oxide, or for any precursor on a layer.", "The layer is one packing in a small periodic cell, on an ideal slab, and a missing molecule repeats in every cell. A real layer has a range of gaps, and boundaries and dirt, and can spread aside to make room. A co-reactant can also change it, as by hydrolysing a silane's remaining ligands. So these numbers don't say whether a real film grows. No barrier in a layer has been checked against a measurement.", "Forty cases on layers were searched again, from another seed and with twice the effort. In r²SCAN+rVV10, 76 bound states moved by 0.06 eV on average (5% of the binding), and three were lower by 0.2 to 0.9 eV. 126 reactions' tops moved by 0.15 eV (13% of their mean distance from the gas's level): 12 were lower by 0.2 to 1.3 eV, and 14 higher by 0.2 to 1.0. So the fastest rate at 250 °C moved over a hundredfold on 17 of 75 faces. Both searches share their potentials and their rules for sites, and can miss the same path.", "Outside the rates, energies are electronic ones, extrapolated to no smearing, with no zero-point, thermal or entropy terms and no spin–orbit coupling. They hold for this slab and coverage, and the slab's size wasn't varied for this case.", "These are calculated steps on ideal slabs, and no forecast of whether or where a film grows, even where the methods agree. A rule that we built on such steps called 22 of 50 published cases of selective deposition rightly (44%), where always saying “no selectivity” gets 25.", "The TiSi₂(001) slab isn't in its lowest form. The values here count from the slab as it was prepared, unless they say otherwise. We didn't test whether a state has taken a lower form."], "on_the_full_layer": {"the_layer_alone": {"room_above_the_roomiest_site_Å": 3.3, "work_function_eV": 3.11, "dipole_e_Å": 0.68}, "binding": {"value": {"quantity": "adsorption energy of the whole precursor, which is negative where it binds", "eV": {"r²SCAN+rVV10": -0.43, "optB88-vdW": -0.53, "rev-vdW-DF2": -0.32}, "agreement": "The slab's 3 methods with dispersion agree on the sign, and span 0.21 eV, or 49% of r²SCAN+rVV10's value."}, "held_by": "no bond or hydrogen bond, going by distances", "shortest_distances_Å": {"its C to an inhibitor's H": 2.58}, "height_of_its_Ru_above_the_undisturbed_layer's_highest_heavy_atom_Å": 2.4, "bader_charge_of_the_bound_molecule_e": -0.02}, "reactions": [{"sort": "scission of its Ru–tmm bond", "equation": "Ru(tmm)(CO)₃ → Ru(CO)₃* + tmm*", "outcome": "Its products didn't keep their bonds as DFT relaxed them."}, {"sort": "scission of its Ru–CO bond", "equation": "Ru(tmm)(CO)₃ → Ru(tmm)(CO)₂* + CO*"}], "not_searched": ["No attack on the inhibitor was searched, since none of the usual sorts suits it and this precursor."], "rates": {"celsius": [150, 250, 350], "gas_pressure_Pa": 10, "log10_collisions_with_a_site_per_second": [4.2, 4.2, 4.1], "the_whole_molecule": {"vibrations": "estimated", "entropy_of_adsorption_J_per_mol_K_at_250_C_and_1_bar": -184, "desorption": {"log10_rate_constant_per_second": {"r²SCAN+rVV10": [12.5, "at once", "at once"], "rev-vdW-DF2": ["at once", "at once", "at once"], "optB88-vdW": [11.2, 12.5, "at once"]}}, "log10_share_of_sites_taken_if_it_did_not_react": {"r²SCAN+rVV10": [-8.3, -9.3, -10.0], "rev-vdW-DF2": [-9.5, -10.3, -10.8], "optB88-vdW": [-7.0, -8.3, -9.1], "spread": [2.5, 2.0, 1.7]}}, "reactions": [{"equation": "Ru(tmm)(CO)₃ → Ru(tmm)(CO)₂* + CO*"}]}}, "on_the_layer_with_one_molecule_missing": {"the_layer_alone": {"room_above_the_roomiest_site_Å": 4.7, "work_function_eV": 3.22, "dipole_e_Å": 0.57}, "binding": {"value": {"quantity": "adsorption energy of the whole precursor, which is negative where it binds", "eV": {"r²SCAN+rVV10": -1.05, "optB88-vdW": -1.12, "rev-vdW-DF2": -0.91}, "agreement": "The slab's 3 methods with dispersion agree on the sign, and span 0.21 eV, or 20% of r²SCAN+rVV10's value."}, "held_by": "bonding of its O to the face's Ti", "shortest_distances_Å": {"its O to the face's Ti": 2.31}, "height_of_its_Ru_above_the_undisturbed_layer's_highest_heavy_atom_Å": 0.8, "bader_charge_of_the_bound_molecule_e": -0.15}, "reactions": [{"sort": "scission of its Ru–tmm bond", "equation": "Ru(tmm)(CO)₃ → Ru(CO)₃* + tmm*", "outcome": "Its products didn't keep their bonds as DFT relaxed them."}, {"sort": "scission of its Ru–CO bond", "equation": "Ru(tmm)(CO)₃ → Ru(tmm)(CO)₂* + CO*"}], "not_searched": ["No attack on the inhibitor was searched, since none of the usual sorts suits it and this precursor."], "rates": {"celsius": [150, 250, 350], "gas_pressure_Pa": 10, "log10_collisions_with_a_site_per_second": [4.2, 4.2, 4.1], "the_whole_molecule": {"vibrations": "estimated", "entropy_of_adsorption_J_per_mol_K_at_250_C_and_1_bar": -189, "desorption": {"log10_prefactor_per_second_at_250_C": 17.8, "arrhenius_activation_energy_eV_at_250_C": {"r²SCAN+rVV10": 1.0, "rev-vdW-DF2": 0.85, "optB88-vdW": 1.07}, "log10_rate_constant_per_second": {"r²SCAN+rVV10": [5.9, 8.2, 9.7], "rev-vdW-DF2": [7.6, 9.6, 10.9], "optB88-vdW": [5.1, 7.6, 9.2], "spread": [2.5, 2.0, 1.7]}}, "log10_share_of_sites_taken_if_it_did_not_react": {"r²SCAN+rVV10": [-1.7, -4.0, -5.6], "rev-vdW-DF2": [-3.4, -5.4, -6.8], "optB88-vdW": [-0.9, -3.4, -5.1], "spread": [2.5, 2.0, 1.7]}}, "reactions": [{"equation": "Ru(tmm)(CO)₃ → Ru(tmm)(CO)₂* + CO*"}]}}, "notes_on_the_results": {"doubts": ["This four-layer slab takes a slight (2×1) distortion, which is calculated and not a measured one."]}, "run_times": ["annealing of the layer with the learned potential PET-MAD and D3(BJ), 2 runs (144 to 160 atoms): 471 to 654 s each on 16 vCPUs (AMD EPYC).", "search for the precursor's poses on the layer with the learned potential PET-MAD and D3(BJ), 2 runs (161 to 177 atoms): 526 to 866 s each on 16 vCPUs (AMD EPYC, Intel Xeon).", "search for the precursor's reaction in the layer with the learned potential PET-MAD and D3(BJ), 4 runs (161 to 177 atoms): 2,373 to 3,436 s each on 16 vCPUs (AMD EPYC, Intel Xeon).", "r²SCAN+rVV10 relaxation of a molecule in the DFT code, with the learned potential PET-MAD choosing the steps (17 atoms): 42 s on 8 vCPUs (AMD EPYC).", "r²SCAN+rVV10 single point of a molecule in the DFT code, with a search for lower electronic states (17 atoms): 45 s on 8 vCPUs (AMD EPYC).", "r²SCAN+rVV10 relaxation, with the learned potential PET-MAD choosing the steps, 14 runs (144 to 177 atoms): 49 to 749 s each on 16 vCPUs (AMD EPYC, Intel Xeon).", "anneals by molecular dynamics, and relaxations with a learned potential, and not DFT, 6 runs (161 to 177 atoms): 45 to 158 s each on one shared H100.", "r²SCAN+rVV10 single point, with a search for lower electronic states, 8 runs (144 to 177 atoms): 752 to 4,576 s each on 16 vCPUs (AMD EPYC, Intel Xeon).", "r²SCAN+rVV10 search for a saddle in the DFT code, with the learned potential PET-MAD choosing the steps, 4 runs (161 to 177 atoms): 875 to 1,936 s each on 16 vCPUs (Intel Xeon).", "rev-vdW-DF2 single point, with a search for lower electronic states, 8 runs (144 to 177 atoms): 383 to 1,173 s each on 16 vCPUs (AMD EPYC, Intel Xeon).", "optB88-vdW single point, with a search for lower electronic states, 8 runs (144 to 177 atoms): 344 to 1,166 s each on 16 vCPUs (AMD EPYC, Intel Xeon).", "rev-vdW-DF2 single point of a molecule in the DFT code, with a search for lower electronic states (17 atoms): 36 s on 8 vCPUs (AMD EPYC).", "optB88-vdW single point of a molecule in the DFT code, with a search for lower electronic states (17 atoms): 38 s on 8 vCPUs (AMD EPYC)."]}